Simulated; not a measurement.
{"formula": "Rb2SrCl6", "space_group": "C2/m", "property": "electric field gradients and quadrupole couplings", "method": {"name": "r²SCAN+rVV10", "program": "dft", "known_error": "In our tests on 74 crystals, 83 quadrupole couplings of various elements lay typically 10% from the measured ones, and within 25% four times in five, though small ones can be far off."}, "notes": ["The gradients are for atoms at rest. Vzz is the tensor's principal value of largest size. A coupling is the size of eQVzz/h, for the isotope's tabulated quadrupole moment Q (Stone, IAEA, INDC(NDS)-0833, 2021). A site's number counts its element's sites in the structure's order.", "The remaining notes are on the crystal's structure and ground state.", "The gap of a halide in r²SCAN+rVV10 is typically 25 to 35% too narrow, by our tests."], "caution": "Some of these results are doubtful; see the notes after them.", "structure": {"cell": {"a": 14.741, "b": 4.492, "c": 8.978, "beta": 109.41}, "sites": [["Rb", "4i", 0.2093, 0, 0.7018], ["Sr", "2a", 0, 0, 0], ["Cl", "4i", 0.1406, 0, 0.3088], ["Cl", "4i", 0.3811, 0, 0.0517], ["Cl", "4i", 0.4672, 0, 0.3787]], "relaxed_in": "r²SCAN+rVV10", "starting_structure": "a calculated one from the Alexandria database"}, "values": {"sites": {"Rb": {"Vzz_1e21_V_per_m2": -1.72, "asymmetry": 0.85, "isotope": "87Rb", "quadrupole_coupling_size_MHz": 5.55, "highest_NQR_line_MHz": 3.09}, "Sr": {"Vzz_1e21_V_per_m2": -6.06, "asymmetry": 0.8, "isotope": "87Sr", "quadrupole_coupling_size_MHz": 44.7, "highest_NQR_line_MHz": 7.05}, "Cl1": {"Vzz_1e21_V_per_m2": 2.58, "asymmetry": 0.36, "Vzz_axis": "towards a neighbouring Sr", "isotope": "35Cl", "quadrupole_coupling_size_MHz": 5.09, "highest_NQR_line_MHz": 2.6}, "Cl2": {"Vzz_1e21_V_per_m2": 2.16, "asymmetry": 0.82, "Vzz_axis": "towards a neighbouring Cl", "isotope": "35Cl", "quadrupole_coupling_size_MHz": 4.26, "highest_NQR_line_MHz": 2.36}, "Cl3": {"Vzz_1e21_V_per_m2": 50.1, "asymmetry": 0.02, "Vzz_axis": "towards a neighbouring Cl", "isotope": "35Cl", "quadrupole_coupling_size_MHz": 99.0, "highest_NQR_line_MHz": 49.5}}}, "ground_state": {"method": "r²SCAN+rVV10", "program": "dft", "energy_above_hull_meV_per_atom": 66, "magnetic_order": "none"}, "notes_on_the_results": {"notes": ["By Löwdin's projections, Cl1's p orbital along the axis of Vzz holds 1.87 electrons, and the two across it 1.91 each on average; Cl2's p orbital along the axis of Vzz holds 1.81 electrons, and the two across it 1.87 each on average; Cl3's p orbital along the axis of Vzz holds 1.13 electrons, and the two across it 1.97 each on average. These counts move charge from anions to cations, so they compare only between sites with like neighbours, and to about 0.03 electron. In our tests such counts followed large changes of a gradient, but not always those of about 10%.", "Where the asymmetry is near 1, Vzz's sign and axis say little.", "The remaining notes are on the crystal's structure and ground state.", "The crystal's relaxation began in space group P-1 with 9 atoms in the primitive cell, and ended within 0.03 Å of the higher symmetry of space group C2/m."]}, "run_times": {"this_property": ["r²SCAN+rVV10 single point with electric field gradients (9 atoms, 160 k-points): 12 s on 16 vCPUs (Intel Xeon).", "r²SCAN+rVV10 single point (9 atoms, 160 k-points): 7 s on 16 vCPUs (AMD EPYC).", "Together these used 5.1 vCPU-minutes."]}}